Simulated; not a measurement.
{"formula": "Y2ScN3", "space_group": "Immm", "property": "Bader charges", "method": {"name": "r²SCAN, with Bader's analysis of the density", "program": "our DFT code", "known_error": "In our tests on over 100 crystals, our DFT code's and VASP's mean charges of an element differed by 0.01 e in the median, and by about 0.3 e at most, in perchlorates, where our DFT code's match a calculation with all the electrons."}, "notes": ["A Bader charge is not an oxidation state: in a salt it's usually smaller, and in an alloy it also counts how the atoms share the space.", "Our own script averages the atoms' charges, and gives any maximum of the density on a bond between two like atoms of a non-metal or metalloid to those atoms."], "caution": "The crystal's structure or ground state is in some doubt; see the notes after the results.", "structure": {"cell": {"a": 3.366, "b": 4.789, "c": 10.121}, "sites": [["Y", "4i", 0, 0, 0.3346], ["Sc", "2a", 0, 0, 0], ["N", "2d", 0.5, 0, 0.5], ["N", "4j", 0.5, 0, 0.1577]], "relaxed_in": "r²SCAN", "starting_structure": "a calculated one from the Alexandria database"}, "values": {"mean_charges_e": {"Y": 1.96, "Sc": 1.89, "N": -1.94}, "mean_basin_volumes_Å3": {"Y": 12.6, "Sc": 9.4, "N": 15.7}}, "ground_state": {"method": "r²SCAN", "program": "our DFT code", "energy_above_hull_meV_per_atom": 59, "magnetic_order": "none"}, "notes_on_the_results": {"notes": ["The remaining notes are on the crystal's structure and ground state.", "In r²SCAN, a gap as narrow as this crystal's is often half the real one, or less."]}, "run_times": {"this_property": ["Our DFT code, r²SCAN single point with Bader charges (6 atoms, 480 k-points): 5 s on 4 vCPUs (AMD EPYC)."]}}